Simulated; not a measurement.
{"formula": "RbInGa2Cl8", "space_group": "P-3", "property": "relaxed structure and formation energy", "method": {"name": "r²SCAN+rVV10", "program": "dft"}, "notes": ["A learned potential took the relaxation's first steps, and DFT finished it. No distortion of lower symmetry was looked for, except any that an order of spins or orbitals brings, so the crystal may be unstable against one.", "The hull is built from a list of measured and predicted phases of these elements, in the same method. Most of those were relaxed by a learned potential and then loosely by DFT, which in a few left the potential's cell as it was.", "A label such as Cl1 counts that element's sites, in the structure's order.", "The formation energy is relative to bcc Rb, fcc In, α-Ga and Cl₂ molecules.", "Our list of phases has no other structure of this formula, so none was compared.", "The gap of a halide in r²SCAN+rVV10 is typically 25 to 35% too narrow, by our tests."], "values": {"formation_energy_eV_per_atom": -1.534, "energy_above_hull_meV_per_atom": 26, "cohesive_energy_eV_per_atom": 3.2, "band_gap_eV": 3.88, "gap_is_direct": true, "least_direct_gap_eV": 3.88, "density_g_per_cm3": 2.83, "volume_Å3_per_atom": 30.44, "magnetic_order": "none", "dimensions_of_bonding": 3, "is_polar": false, "nearest_neighbours_Å": {"Ga–Cl": 2.18, "In–Cl": 3.15, "Rb–Cl": 3.65}, "neighbours": {"Rb": "12 Cl (6 at 3.65 and 6 at 3.68 Å) [RbCl₁₂ cuboctahedron]", "In": "6 Cl at 3.15 Å", "Ga": "4 Cl at 2.18 Å [GaCl₄ tetrahedron]", "Cl1": "1 Ga at 2.18 Å and 3 Rb at 3.68 Å", "Cl2": "1 Ga at 2.18 Å, 1 In at 3.15 Å (Ga–Cl–In 124°) and 1 Rb at 3.65 Å"}, "lowest_mixture_of_other_formulas": [{"formula": "InGaCl4", "space_group": "P2/c", "share_of_atoms": 0.5, "formation_energy_eV_per_atom": -1.314, "structure_is_by_analogy": true}, {"formula": "RbGaCl4", "space_group": "Pnma", "share_of_atoms": 0.5, "formation_energy_eV_per_atom": -1.806, "structure_is_from": "the Materials Project"}], "energy_above_that_mixture_meV_per_atom": 26}, "structure": {"cell": {"a": 6.365, "c": 10.41}, "sites": [["Rb", "1a", 0, 0, 0], ["In", "1b", 0, 0, 0.5], ["Ga", "2d", "1/3", "2/3", 0.2147], ["Cl", "2d", "1/3", "2/3", 0.0054], ["Cl", "6g", 0.005, 0.3441, 0.2811]], "relaxed_in": "r²SCAN+rVV10", "before_relaxation": {"source": "a calculated one from the Alexandria database", "space_group": "P-3", "cell": {"a": 6.759, "c": 10.661}, "sites": [["Rb", "1a", 0, 0, 0], ["In", "1b", 0, 0, 0.5], ["Ga", "2d", "1/3", "2/3", 0.2185], ["Cl", "2d", "1/3", "2/3", 0.0125], ["Cl", "6g", 0.0313, 0.3494, 0.2842]]}}, "notes_on_the_results": {"notes": ["Through its 6 Cl, In shares corners with 6 Ga. Through its 4 Cl, Ga shares corners with 3 In. That count leaves out Rb.", "No moments survive from a start with parallel spins.", "The band gap is direct, at A."], "on_the_method": {"known_error": "On compounds with a large volume per atom in our tests, it missed measured formation enthalpies by 0.06 eV per atom and volumes by 1.7% on average. Its competing phases and elements may have used any of our builds. Put on one zero, their energies agreed within 0.13 meV per atom in nine of ten, but about one magnetic run in fifty ended in another state."}}, "run_times": {"relaxation_and_ground_state": ["The learned potential PET-MAD, first guess at the structure, which DFT may not use (12 atoms): 11 s on 4 vCPUs (AMD EPYC).", "r²SCAN+rVV10 single point (12 atoms, 24 k-points, spin-polarised): 24 s on 4 vCPUs (Intel Xeon).", "r²SCAN+rVV10 relaxation, 2 runs (12 atoms): 5 s (150 k-points, 2 steps) and 6 s (24 k-points, 7 steps) on 16 vCPUs (AMD EPYC).", "r²SCAN+rVV10 single point with band energies (12 atoms, 24 k-points, bands at 50 k-points): 5 s on 16 vCPUs (AMD EPYC).", "r²SCAN+rVV10 single point with band energies (12 atoms, 24 k-points, bands at 26 k-points): 18 s on 4 vCPUs (Intel Xeon).", "Together these used 7.8 vCPU-minutes."]}}